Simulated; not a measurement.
{"title": "Infrared bands before and after a step. H* + H* → H₂(g), at two bonded surface atoms (Ga–H and N–H) on GaN(10-10)", "sort": "recombinative desorption", "process": "epitaxy on GaN from the vapour, or its doping, pretreatment or contamination", "equation": "H* + H* → H₂(g)", "surface": "GaN(10-10): the unreconstructed m-plane. It is clean but for the reacting site. The site is two bonded surface atoms (Ga and N), which each bear H. In the equation, * marks a group on the surface.", "series": [{"series": "recombinative desorption, as the reaction changes (crystal: GaN; face: (10-10); cover of the other sites: none; site: two bonded surface atoms)", "what_changes": "the reaction", "here": "H* + H* → H₂(g), at two bonded surface atoms (Ga–H and N–H)"}, {"series": "recombinative desorption, as the crystal changes (reaction: H* + H* → H₂(g); face: (10-10); cover of the other sites: none; site: two bonded surface atoms)", "what_changes": "the crystal", "here": "GaN, at two bonded surface atoms (Ga–H and N–H)"}, {"series": "recombinative desorption, as the face changes (reaction: H* + H* → H₂(g); crystal: GaN; cover of the other sites: none; at two bonded surface atoms (Ga–H and N–H))", "what_changes": "the face", "here": "(10-10)"}, {"series": "recombinative desorption, as the site changes (reaction: H* + H* → H₂(g); crystal: GaN; face: (10-10); cover of the other sites: none)", "what_changes": "the site", "here": "at two bonded surface atoms (Ga–H and N–H)"}, {"series": "recombinative desorption, as the site's atoms change (reaction: H* + H* → H₂(g); crystal: GaN; face: (10-10); cover of the other sites: none; site: two bonded surface atoms)", "what_changes": "the site's atoms", "here": "at two bonded surface atoms (Ga–H and N–H)"}, {"series": "recombinative desorption, as the strain changes (reaction: H* + H* → H₂(g); crystal: GaN; face: (10-10); cover of the other sites: none; at two bonded surface atoms (Ga–H and N–H))", "what_changes": "the strain", "here": "none"}, {"series": "recombinative desorption, as a guest atom changes (reaction: H* + H* → H₂(g); crystal: GaN; face: (10-10); cover of the other sites: none; at two bonded surface atoms (Ga–H and N–H))", "what_changes": "a guest atom", "here": "none"}], "method": {"structures": "The slab has 6 atomic layers, and was built at the bulk's r²SCAN+rVV10 lattice constants. Its lowest two layers are held, as is the underside's ending of H. The top's reconstruction and cover were chosen, and weren't tested against others. A learned potential (or in a few steps a rule) proposed the step's product, and r²SCAN+rVV10 in our DFT code relaxed it and the surface before the step. Lower forms may exist. The periodic cell is 12.71 by 10.35 Å at 90°, with about 10 Å of vacuum along z. For this record each method relaxed all but the 48 held atoms again, in that same cell, by our quasi-Newton optimiser on VASP's forces, to 0.015 eV/Å unless a doubt says otherwise.", "dft": "Plane-wave PAW DFT in VASP 6.6.1, with a cutoff of 520 eV, a 2×2 mesh of k-points shifted from Γ by 0.5 and 0.5 of a step, Gaussian smearing of 0.02 eV, a dipole correction, and no spin unless a note says so. A value is r²SCAN+rVV10's unless it names another method.", "vibrations": "Each method's force constants are from central differences of its forces, at ±0.03 Å, or ±0.015 Å for an H on C, N, O, F or another H. Only the atoms whose positions are listed move: the added and the reacting groups, some other groups whose bond to H the step stretches, shortens or turns, and some of the atoms that hold them. The others are held in place, and atoms that a translation of the slab relates share their constants.", "bands": "A band gathers nearby modes with one assignment, and gives their summed intensity and their mean wavenumber, weighted by the intensities of r²SCAN+rVV10's modes. Another method's modes, and those with every moving H replaced by D, are matched by overlap, and left out where that is poor. Modes under 300 cm⁻¹ aren't given, nor the slab's own, nor most that are dark because like groups move out of phase. A band's coupling is the kinetic energy that the held neighbours would have as free masses, as a share of its own. It's stated from 4%, where the band is less sure, and the band is left out from 8%, or from 30% for a ligand's own motion. Some that are given still lie among the slab's own phonons, and would mix with them.", "assignments": "Our code makes the assignments, by each bond's share of the potential energy and the bends' kinetic energies. Shares are rough for bends, and for bonds in a ring or a bridge, so a name with a share under half is unsure too. “On” lists a group's bonded neighbours, and a dash says nothing of a bond's order. Symmetric and antisymmetric compare a bridge's bonds to like atoms, and otherwise the like bonds of the atom that is named first. A skeletal bend changes the directions of the named atom's bonds to heavy atoms. Its share is scaled down above 1100 cm⁻¹, where such motion is mostly recoil. A force constant is the Cartesian one between the bond's two atoms, along the bond, and not a valence one.", "intensities": "An intensity is the usual double-harmonic one, per mole of cells, for only the named directions of the field. The normal one is from the slope of the whole cell's dipole, so it includes the slab's screening, and is that for a field in the vacuum. That slope is found from the forces in fields of ±0.1 V/Å. The in-plane one sums both directions, from PBEsol's Born charges by perturbation theory, with no dipole correction. These are rough on so few k-points, and what their sum misses zero by is taken off the slab's own heavy atoms. ", "anharmonicity": "“With anharmonicity” is an estimate for stretches of H, which takes each bond as a Morse oscillator whose exponent is from DFT's forces at ±0.06 Å, with one exponent for all of a carbon's H. It's rough for hydrogen-bonded groups."}, "known_errors": ["Against 31 measured bands of groups on semiconductors, r²SCAN+rVV10's wavenumbers (with anharmonicity for stretches of H, and otherwise harmonic) are a median 0.6% off, or 12 cm⁻¹, with 12 too high. 30 are within 6%, and the worst is 7% off. Of 23 differences of 20 cm⁻¹ or more between like bands, 23 have the right sign, and their median error is 30%. That passed our marks, which were a median of 2.5%, nine in ten within 6%, four signs in five, and differences to 50%.", "Intensities weren't checked on surfaces. In 21 measured bands of 8 small gases, r²SCAN+rVV10's are a median 18% off, and lie between 0.7 and 1.6 times the measured ones, which are themselves unsure by 10 to 20%.", "On 10 structures, letting one more shell of atoms move moved the bands above 1200 cm⁻¹ by a median of under 0.1% (at most 0.9%), and moved or split the lower ones by a median 0.7% (at most 7.4%). The former's intensities of over 10 km/mol changed by a median of under 1% (at most 87%).", "On 10 structures, a cutoff of 800 eV with finer grids (or on a metal a finer k-mesh and semicore shells) moved the bands above 1200 cm⁻¹ by a median 0.4% (at most 0.9%), and moved or split the lower ones by a median 0.2% (at most 2.1%). The former's intensities of over 10 km/mol changed by a median 3% (at most 25%).", "Wavenumbers are unscaled, and are for this one structure at rest, with its periodic images moving in phase. Overtones, Fermi resonances, line widths, temperature, other conformers and sites, and coupling to groups that are held are all left out."], "before_the_step": {"moving_atoms": "GaNH₂", "modes_given": "6 of 12", "bands": [{"assignment": "N–H stretch of NH on three Ga", "at": "N6", "modes": 1, "harmonic_per_cm": {"r²SCAN+rVV10": 3428, "rev-vdW-DF2": 3330, "PBEsol": 3363}, "with_anharmonicity_per_cm": 3267, "harmonic_with_D_per_cm": 2504, "normal_intensity_km_per_mol": {"r²SCAN+rVV10": 2.7, "rev-vdW-DF2": 2.5, "PBEsol": 3.8}, "in_plane_intensity_km_per_mol": {"PBEsol": 0.0}, "bond_Å": {"r²SCAN+rVV10": 1.021, "rev-vdW-DF2": 1.03, "PBEsol": 1.03}, "force_constant_eV_per_Å2": 39.6}, {"assignment": "Ga–H stretch of GaH on three N", "at": "Ga2", "modes": 1, "harmonic_per_cm": {"r²SCAN+rVV10": 1985, "rev-vdW-DF2": 1929, "PBEsol": 1944}, "with_anharmonicity_per_cm": 1914, "harmonic_with_D_per_cm": 1413, "normal_intensity_km_per_mol": {"r²SCAN+rVV10": 56, "rev-vdW-DF2": 48, "PBEsol": 45}, "in_plane_intensity_km_per_mol": {"PBEsol": 15}, "bond_Å": {"r²SCAN+rVV10": 1.548, "rev-vdW-DF2": 1.557, "PBEsol": 1.552}, "force_constant_eV_per_Å2": 13.1}, {"assignment": "bend of NH on three Ga", "at": "N6", "modes": 2, "harmonic_per_cm": {"r²SCAN+rVV10": 943, "rev-vdW-DF2": 927, "PBEsol": 921}, "range_per_cm": [939, 949], "by_field_per_cm": {"normal": 949, "in_plane": 943}, "harmonic_with_D_per_cm": 733, "normal_intensity_km_per_mol": {"r²SCAN+rVV10": 6.3, "rev-vdW-DF2": 5.9, "PBEsol": 5.6}, "in_plane_intensity_km_per_mol": {"PBEsol": 230}}, {"assignment": "bend of GaH on three N", "at": "Ga2", "share_percent": 42, "mixed_with": "antisymmetric Ga–N stretch of NH on three Ga (30%); skeletal bend at NH on three Ga (21%)", "modes": 1, "harmonic_per_cm": {"r²SCAN+rVV10": 643, "rev-vdW-DF2": 618, "PBEsol": 615}, "normal_intensity_km_per_mol": {"r²SCAN+rVV10": 5.9, "rev-vdW-DF2": 5.5, "PBEsol": 5.2}, "in_plane_intensity_km_per_mol": {"PBEsol": 8.6}}, {"assignment": "antisymmetric Ga–N stretch of NH on three Ga", "at": "N6", "share_percent": 78, "mixed_with": "skeletal bend at NH on three Ga (16%)", "coupling_percent": 6, "modes": 1, "harmonic_per_cm": {"r²SCAN+rVV10": 541, "rev-vdW-DF2": 523, "PBEsol": 520}, "normal_intensity_km_per_mol": {"r²SCAN+rVV10": 0.0, "rev-vdW-DF2": 0.1, "PBEsol": 0.1}, "in_plane_intensity_km_per_mol": {"PBEsol": 610}, "bond_Å": {"r²SCAN+rVV10": 1.98, "rev-vdW-DF2": 1.986, "PBEsol": 1.979}, "force_constant_eV_per_Å2": 7.3}], "strongest_left_out_for_their_coupling": ["antisymmetric Ga–N stretch of NH on three Ga", "bend of GaH on three N"], "agreement": "rev-vdW-DF2's wavenumbers lie a mean 2.9% below r²SCAN+rVV10's, and it agrees on the order of 1 of 1 pair of bands 20 to 200 cm⁻¹ apart. PBEsol's wavenumbers lie a mean 2.9% below r²SCAN+rVV10's, and it agrees on the order of 1 of 1 pair of bands 20 to 200 cm⁻¹ apart.", "positions_Å": "Ga2 4.77 2.52 12.80; N6 4.77 4.50 12.63; H113 4.77 2.12 14.29; H114 4.77 4.82 13.59"}, "difference_spectrum": {"about": "r²SCAN+rVV10's harmonic spectrum of the moving groups alone, after the step less before, for a field along the normal, with Gaussian lines 20 cm⁻¹ wide at half height. These are its largest peaks above 1010 cm⁻¹ that come from the bands given, each as the km/mol of one line of the same height. A band that only shifts makes a loss beside a gain, though one of the two can be too low or too weak to be listed. Gases aren't included. Nor are any groups that were held, whose intensities can change by as much or more, as an adsorbate screens or turns them.", "peaks": [{"per_cm": 3428, "loss": 2.7, "mostly": "N–H stretch of NH on three Ga"}, {"per_cm": 1985, "loss": 56, "mostly": "Ga–H stretch of GaH on three N"}]}, "notes": ["No bands were calculated after the step, where the reacting site has only bare atoms."], "run_times": ["r²SCAN+rVV10 relaxation in VASP, after a rough warm-up in PBEsol (114 atoms): 1,751 s on 32 vCPUs (AMD EPYC).", "r²SCAN+rVV10 force constants and dipole derivatives by finite differences in VASP, after a rough warm-up in PBEsol, 2 runs (114 atoms): 5,031 to 6,882 s each on 32 vCPUs (AMD EPYC).", "r²SCAN+rVV10 forces in two fields along the normal in VASP, after a rough warm-up in PBEsol (114 atoms): 1,734 s on 32 vCPUs (AMD EPYC).", "rev-vdW-DF2 relaxation in VASP, after a rough warm-up in PBEsol (114 atoms): 1,397 s on 32 vCPUs (AMD EPYC).", "rev-vdW-DF2 force constants and dipole derivatives by finite differences in VASP, after a rough warm-up in PBEsol (114 atoms): 5,876 s on 32 vCPUs (AMD EPYC).", "rev-vdW-DF2 forces in two fields along the normal in VASP, after a rough warm-up in PBEsol (114 atoms): 1,148 s on 32 vCPUs (AMD EPYC).", "PBEsol relaxation in VASP, after a rough warm-up in PBEsol (114 atoms): 1,193 s on 32 vCPUs (AMD EPYC).", "PBEsol force constants and dipole derivatives by finite differences in VASP, after a rough warm-up in PBEsol (114 atoms): 5,550 s on 32 vCPUs (AMD EPYC).", "PBEsol Born charges by perturbation theory in VASP, after a rough warm-up in PBEsol (114 atoms): 6,141 s on 32 vCPUs (AMD EPYC).", "PBEsol forces in two fields along the normal in VASP, after a rough warm-up in PBEsol (114 atoms): 921 s on 32 vCPUs (AMD EPYC)."]}